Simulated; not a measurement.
{"formula": "Mn2ZrF8", "space_group": "C2/m", "property": "orbital make-up of the electronic states", "method": {"name": "r²SCAN+U (U = 1.7 eV on Mn), with Löwdin's projections of the states", "program": "our DFT code", "known_error": "In our tests on eleven compounds of Cr to Ni, VASP's U, which acts on other orbitals than our DFT code's, gave the d states 1 to 9 points more of the valence edge, in one made the lowest empty state another band's, and moved the d states' centre up by up to 0.4 eV and the anion's p down by up to 0.6 in the five where those were compared, while another choice of orbitals often changes a share by 10 to 60% of itself."}, "notes": ["Our DFT code projects the states on free atoms' orbitals, made orthogonal by Löwdin's method, and our own script averages over energy, so counts and shares are approximate.", "A shell's centre is the mean energy of the middle 80% of its filled states, over all its element's atoms, and its marks are the means around their 10% and 90% points. Its count includes its share of the bonds, so a formally empty shell has one too.", "What a shell has below the lowest energy that is counted, as in the 2s bands of N, O and F, is left out, so its count can be short.", "Energies are from the valence-band top, and states are counted down to −12 eV. A shell may have gaps between its marks, so its centre is a mean and needn't be a level. Weight in a distant band can pull a mark far out, and the centre too.", "The U lowers the filled states of the shell that it acts on and raises the empty ones, so these figures depend on its size.", "The shares of the highest filled and the lowest empty state are means over any states that are degenerate with them. Those within 0.3 eV can differ, since a flatter band nearby can outweigh that state.", "The rest of the states lies in shells that aren't named, such as most elements' outer s, or in no orbital, as between the atoms. Most metals' empty p shells aren't projected on, so their neighbours' counts and shares take in part of that weight.", "The remaining notes are on the crystal's structure and ground state.", "In our tests on five chlorides and bromides, the gap in r²SCAN with a U was up to 1.5 eV too narrow. We have tested no fluoride, whose gap may be several eV too narrow.", "r²SCAN+U can choose the wrong magnetic order, or give one to a crystal that really has none."], "caution": "The crystal's structure or ground state is in some doubt; see the notes after the results.", "values": {"filled_shells": {"Mn 3d": {"electrons_per_atom": 5.1, "centre_eV": -1.59, "lower_mark_eV": -4.7, "upper_mark_eV": -0.2}, "Zr 4d": {"electrons_per_atom": 1.5, "centre_eV": -5.44, "lower_mark_eV": -6.4, "upper_mark_eV": -3.7}, "F 2p": {"electrons_per_atom": 5.6, "centre_eV": -4.18, "lower_mark_eV": -5.8, "upper_mark_eV": -2.7}}, "shares_within_0.3_eV_of_the_valence_band_top_percent": {"Mn 3d": 70, "F 2p": 27, "Zr 4d": 1, "the rest": 3}, "shares_within_0.3_eV_of_the_conduction_band_bottom_percent": {"Zr 4d": 79, "F 2p": 13, "Mn 3d": 3, "the rest": 5}, "shares_of_the_highest_filled_state_percent": {"Mn 3d": 68, "F 2p": 30, "the rest": 2}, "shares_of_the_lowest_empty_state_percent": {"Zr 4d": 69, "F 2p": 11, "Mn 3d": 1, "the rest": 19}}, "structure": {"cell": {"a": 9.397, "b": 7.16, "c": 4.411, "beta": 101.5}, "sites": [["Mn", "4i", 0.3651, 0, 0.6869], ["Zr", "2a", 0, 0, 0], ["F", "4i", 0.1481, 0, 0.7311], ["F", "4i", 0.4059, 0, 0.2228], ["F", "8j", 0.1195, 0.2059, 0.242]], "relaxed_in": "r²SCAN+U (U = 1.7 eV on Mn)", "starting_structure": "a calculated one from the Alexandria database"}, "ground_state": {"method": "r²SCAN+U", "program": "our DFT code", "energy_above_hull_meV_per_atom": 61, "magnetic_order": "antiferromagnetic"}, "notes_on_the_results": {"notes": ["The remaining notes are on the crystal's structure and ground state.", "The crystal lies 61 meV per atom above another structure of this formula, one from our own calculations in space group I-42m."]}, "run_times": {"this_property": ["Our DFT code, r²SCAN+U single point with density of states (22 atoms, 5×5×5 k-mesh, 10×10×10 k-mesh for the density of states, spin-polarised): 71 s on 16 vCPUs (AMD EPYC)."]}}